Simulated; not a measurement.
{"formula": "MoAlGe", "space_group": "P3_212", "property": "orbital make-up of the electronic states", "method": {"name": "r²SCAN, with Löwdin's projections of the states", "program": "our DFT code", "known_error": "In our tests on 61 crystals, our DFT code and VASP agreed within 0.05 eV on a centre and 1 point on a share nine times in ten, but another choice of orbitals often changes a share by 10 to 60% of itself, and typically moves a centre by 0.1 eV, or by 0.3 for an early metal's d and 0.7 for a metal's p."}, "notes": ["Our DFT code projects the states on free atoms' orbitals, made orthogonal by Löwdin's method, and our own script averages over energy, so counts and shares are approximate.", "A shell's centre is the mean energy of the middle 80% of its filled states, over all its element's atoms, and its marks are the means around their 10% and 90% points. Its count includes its share of the bonds, so a formally empty shell has one too.", "Energies are from the Fermi level, and states are counted down to −17 eV. A shell may have gaps between its marks, so its centre is a mean and needn't be a level. Weight in a distant band can pull a mark far out, and the centre too.", "Densities of states are of both spins, and are converged to about 5%, except beside narrow peaks and in dips. Those at the Fermi level are averaged over about 0.1 eV, so beside a steep edge they take in its tail.", "The rest of the states lies in shells that aren't named, such as most elements' outer s, or in no orbital, as between the atoms. Most metals' empty p shells aren't projected on, so their neighbours' counts and shares take in part of that weight."], "structure": {"cell": {"a": 4.818, "c": 6.677}, "sites": [["Mo", "3a", 0.1637, 0.8363, "2/3"], ["Al", "3a", 0.5007, 0.4993, "2/3"], ["Ge", "3a", 0.8296, 0.1704, "2/3"]], "relaxed_in": "r²SCAN", "starting_structure": "a calculated one from the Materials Project"}, "values": {"filled_shells": {"Mo 4d": {"electrons_per_atom": 5.6, "centre_eV": -2.31, "lower_mark_eV": -5.7, "upper_mark_eV": -0.7}, "Al 3p": {"electrons_per_atom": 2.0, "centre_eV": -4.21, "lower_mark_eV": -10.4, "upper_mark_eV": -1.2}, "Ge 4s": {"electrons_per_atom": 1.2, "centre_eV": -9.0, "lower_mark_eV": -11.4, "upper_mark_eV": -3.5}, "Ge 4p": {"electrons_per_atom": 2.7, "centre_eV": -3.89, "lower_mark_eV": -7.5, "upper_mark_eV": -1.4}}, "states_at_the_fermi_level_per_eV_per_atom": 0.65, "mean_states_per_eV_per_atom_in_ranges_from_the_fermi_level": {"−1.5 to 0 eV": 0.53, "−0.3 to 0 eV": 0.37, "0 to 0.3 eV": 0.6, "0 to 1.5 eV": 0.27}, "shares_at_the_fermi_level_percent": {"Mo 4d": 80, "Al 3p": 8, "Ge 4p": 6, "Ge 4s": 1, "the rest": 4}, "states_at_the_fermi_level_per_eV_per_atom_of_its_element": {"Mo 4d": 1.56, "Al 3p": 0.16, "Ge 4s": 0.029, "Ge 4p": 0.12}}, "ground_state": {"method": "r²SCAN", "program": "our DFT code", "energy_above_hull_meV_per_atom": 0, "magnetic_order": "none"}, "notes_on_the_results": {"notes": ["Within 1.5 eV of the Fermi level the density of states, per eV and atom and averaged over about 0.1 eV, is highest (0.97) at −1.40 eV. It stays above half of that from −2.78 to −0.83 eV, which reaches beyond those 1.5 eV. Unaveraged, it is under 0.002, as in a gap or a very light band, from about +1.01 to +1.31 eV."]}, "run_times": {"this_property": ["Our DFT code, r²SCAN single point with density of states (9 atoms, 486 k-points, 2,560-point k-mesh for the density of states): 26 s on 16 vCPUs (AMD EPYC)."]}}